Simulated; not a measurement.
{"title": "ClF₃ breaking its Cl–F bond, on bare Si₀.₅Ge₀.₅(100), with buckled dimers (p(2×2))", "sort": "an etchant's dissociation", "process": "chemical etching, by neutral molecules or atoms in a vacuum, with no ions, light or solvent", "equation": "the surface + ClF₃(g) → ClF (near the surface, with no covalent bond to it) + F (on 1 Ge) + F (on 1 Si)", "notation": "A star marks an atom that is bound to the rest of the solid, a dot a dangling bond, and (g) one molecule or atom in the gas.", "surface": "bare Si₀.₅Ge₀.₅(100), with buckled dimers (p(2×2)).", "molecules": ["ClF₃, chlorine trifluoride"], "series": [{"series": "A molecule breaks one of its bonds on a bare surface (the surface: bare Si₀.₅Ge₀.₅(100), with buckled dimers (p(2×2)))", "what_changes": "the etchant", "here": "ClF₃"}, {"series": "A molecule breaks one of its bonds on a bare surface (the etchant: ClF₃)", "what_changes": "the surface and its site", "here": "bare Si₀.₅Ge₀.₅(100), with buckled dimers (p(2×2))"}], "method": {"slab": "The slab was cut from the bulk crystal, with 7 atomic layers and an H-capped back. The lowest 2 layers and their H are held. For this record DFT relaxed all but the 32 held atoms of the slab's 72 (Ge₂₈Si₂₈H₁₆), in a periodic cell of 11.07 by 11.07 Å at 90° (1.22 nm²) that is 27.5 Å high. The cell's sides and the held atoms' places were set beforehand, with our DFT code, another plane-wave PAW code.", "dft": "Plane-wave PAW DFT in VASP 6.6.1, with a cutoff of 500 eV, a 2×2 mesh of k-points shifted from Γ by 0.5 and 0.5 of a step, Gaussian smearing of 0.01 eV and a dipole correction. Each gas is one molecule in a box, at the same cutoff. The PAW datasets are VASP's Cl_h, F_GW_new, Ge_GW, Ge_d, H_GW and Si, whose projectors are applied in real space on slabs. Of an element's two, the one with the d shell as valence is for its atoms in the bonds that the search named, those that leave, those bound to N, O or F before the step, and a gas's. Structures were converged on r²SCAN+rVV10's own forces, to 0.03 eV/Å unless a doubt says otherwise, by our optimiser, in which a learned potential only chooses the next point. Each energy is then a single point from a fresh start, with its total moment held at a whole number. Where a closed shell on a slab had orbitals that polarise easily, or a narrow gap, a start with opposed moments was tried too, and a triplet if that won, if the gap was narrow or, in r²SCAN+rVV10, if one atom had filled and empty levels close together. A molecule with a small gap was tried at other total moments. Other methods began from r²SCAN+rVV10's moments, and on a slab kept an open shell's total. The lowest state is given, and that search can miss a lower one. The values in HSE06-D3(BJ), rev-vdW-DF2 and RPBE are such single points on r²SCAN+rVV10's structures, and not those methods' own minima or saddles. RPBE has no dispersion term, so can put a state that dispersion binds, as it does a large adsorbed molecule, far too high. Short launches in RPBE start each run, seed its spins, and print the charges of r²SCAN+rVV10's orbitals, which they then hold still. Their energies and forces, of which VASP can warn, aren't used. HSE06's exact exchange is on VASP's coarser grid (PRECFOCK = Fast), which by an estimate puts about 1% of such cases off by 0.02 to 0.05 eV, or over 10% of a small value.", "search": "Paths were searched with the potential PET-MAD (PET-MAD-S 1.6, learned from r²SCAN without spin), with D3(BJ) added. From 16 choices of reacting atoms it relaxed 80 poses with the bonds half made, tried to climb from 16 of them to saddles, and drove the bonds from 10 other starts, and found 10 paths, repeats included. The choices were of these sorts: with only F drawn to Ge; with only F drawn to Si; with F drawn to Si and Cl to Ge; with F drawn to Ge and Cl to Si. One of the lowest paths was then tried in DFT. A lower path, or another reaction altogether, may exist. Any barrier between the gas and the path's start wasn't searched for in DFT. Beside those counts, a second search from 30 new starts, with another learned potential, offered DFT no further path. The lowest product was also sought by a second search, from new starts.", "zero_point_terms": "They are harmonic, from the vibrations of 8 atoms at and around the reacting bonds, with all the others held. DFT's are from central differences of 0.03 Å, which soften the turning of an X–H, so that a free H₂'s or HF's reads up to about 200i cm⁻¹. "}, "known_errors": ["This sort of step hasn't been checked against measurements. Where 17 saddles from the same search were set against experiments, mostly for small molecules on silicon and metals, r²SCAN+rVV10's energy from the gas was off by 0.38 eV on average (70% of their mean size), and too low in 16. These checks, and any counts of repeated searches, are from calculations in our DFT code, another code. The quickest 26 of 28 steps that were searched afresh in both codes had the same sort of outcome, though in one a search found only a part of the path. Their r²SCAN+rVV10 barriers and other energies differed by a mean 0.018 eV (under 2%), and by at most 0.05 eV but for two reaction energies (0.13 and 0.28 eV), whose searches probably found different products. The other 2 weren't compared.", "In a random 44 steps with a whole barrier, a harder search from another seed moved that by a mean 0.04 eV (3%), and lowered no highest saddle by over 0.05 eV, but in two it found only a barrier 0.3 or 0.5 eV (5 or 48%) higher. Of eight with a partial or stray path, it lowered one by 1.05 eV (75% of those barriers' mean). Of 11 with no barrier, it gave a saddle in one. ", "Energies are electronic ones, extrapolated to no smearing, with no zero-point, thermal or entropy terms and no spin–orbit coupling. They hold for this slab and coverage, and the slab's size wasn't varied for this case."], "doubts": ["The alloy is one random arrangement, with each layer half Ge and every dimer Si–Ge, whereas Ge gathers at a real face.", "Some of these results are doubtful; see the notes after them."], "reacting_bonds": {"mechanism_searched": "One Cl–F bond parts. The halves were drawn towards open atoms of the surface, but are free to end anywhere, or to part further.", "site_and_mechanism": "with only F drawn to Ge", "bonds_to_break": ["F74–Cl73"], "pairs_that_the_search_drew_together": ["Ge52–F74"]}, "outcome": "No barrier was found along this path. DFT followed it downhill to the reacted state. It starts 0.06 eV below the reactants apart, with the gas's nearest atom 3.7 Å from one of the surface's. A separate search gave no usable product with just one of the gas's bonds parted. ", "values": [{"quantity": "barrier from the path's start to its end", "definition": "No saddle was found, in r²SCAN+rVV10. The other methods didn't test that.", "eV": {"r²SCAN+rVV10": 0.0}}, {"quantity": "reaction energy", "definition": "The energy of the path's end less that of the reactants apart. It's negative where the step releases energy. The product is the minimum in which this path ends, and may not be the lowest.", "eV": {"r²SCAN+rVV10": -6.75, "HSE06-D3(BJ)": -6.78, "rev-vdW-DF2": -6.11, "RPBE": -5.73}, "agreement": "The slab's 3 methods with dispersion agree on the sign, and span 0.67 eV, or 10% of r²SCAN+rVV10's value. RPBE, without dispersion, has the same sign as r²SCAN+rVV10.", "zero_point_term_to_add_eV": {"r²SCAN+rVV10": 0.01}}], "states": {"about": "All of these are r²SCAN+rVV10's, unless a key names another method. An atom's number is its place in the cell, and a bonded neighbour is any atom within about 1.3 times the sum of the covalent radii, which at a saddle can be a mere contact. Energies count from the surface before the step, with any arriving gas far away. A slab's gap and edges are those of the whole thin slab at its k-points, surface states and underside included, so they aren't the material's own. Those points omit Γ, so they can overstate even the slab's gap, and serve only to compare states. Where a molecule has no bound empty level, its LUMO is a state of its box. The dipole is the whole cell's, and is positive where its positive end is on top. Bader's charges are left out where their basins were doubtful, and on a slab with covalent bonds between like atoms, where their signs can mislead. Hirshfeld's are on another scale, and are usually several times smaller. ", "in_order": [{"state": "the surface before the step", "is": "a minimum", "bonded_neighbours_Å": {"Ge52": "Si49 2.46, Ge44 2.52, Ge45 2.55"}, "hirshfeld_charges_e": {"Ge52": -0.04}, "gap_eV": {"r²SCAN+rVV10": 0.57, "HSE06-D3(BJ)": 0.92}, "band_edges_from_the_vacuum_eV": {"r²SCAN+rVV10": {"highest_filled": -5.29, "lowest_empty": -4.72}, "HSE06-D3(BJ)": {"highest_filled": -5.43, "lowest_empty": -4.51}}, "dipole_e_Å": -0.2}, {"state": "the arriving gas", "is": "a molecule of ClF₃", "lengths_Å": {"F74–Cl73": 1.72}, "bonded_neighbours_Å": {"Cl73": "F75 1.61, F74 1.72, F76 1.72", "F74": "Cl73 1.72"}, "hirshfeld_charges_e": {"Cl73": 0.46, "F74": -0.2}, "homo_lumo_gap_eV": {"r²SCAN+rVV10": 3.45, "HSE06-D3(BJ)": 5.15}}, {"state": "the path's start", "is": "no minimum, but the point from which DFT's free relaxation began, as the potential's search placed it", "energy_eV": -0.06, "lengths_Å": {"F74–Cl73": 1.72, "Ge52–F74": 3.67}}, {"state": "the path's end", "is": "a minimum", "energy_eV": -6.75, "lengths_Å": {"F74–Cl73": 2.55, "Ge52–F74": 4.31}, "bonded_neighbours_Å": {"Ge52": "F75 1.76, Ge44 2.43, Ge45 2.46, Si49 2.45", "Cl73": "F76 1.64", "F74": "Si53 1.63"}, "hirshfeld_charges_e": {"Ge52": 0.18, "Cl73": 0.1, "F74": -0.19}, "gap_eV": {"r²SCAN+rVV10": 0.56, "HSE06-D3(BJ)": 0.87}, "dipole_e_Å": -0.66, "other_bonds_since_the_reactants": "Ge52–F75 and Si53–F74 formed, and Cl73–F75 parted"}]}, "structures": {"about": "Positions in Å of the reacting groups and the atoms that hold them, with the vacuum along +z. The minima and saddles are r²SCAN+rVV10's. The slab is periodic in its plane, so two bonded atoms may be printed a cell apart.", "the path's start": "Ge44 6.97 1.51 14.04; Ge45 9.61 4.18 13.89; Si49 6.20 4.84 14.66; Ge52 7.89 3.30 15.56; Si53 10.38 6.29 14.68; Cl73 6.97 2.72 20.10; F74 8.25 3.45 19.21; F75 7.26 1.36 19.28; F76 5.72 1.88 20.91", "the path's end": "Ge44 6.84 1.32 13.91; Ge45 9.71 4.24 13.90; Si49 6.03 4.97 14.67; Ge52 7.76 3.27 15.03; Si53 10.47 6.16 15.15; Cl73 8.98 5.38 18.23; F74 10.95 5.69 16.64; F75 7.97 2.88 16.73; F76 7.62 5.07 19.09"}, "notes_on_the_results": {"doubts": ["By the path's end, Cl73–F75 parted too. The search didn't ask for that, and the energies include it."]}, "run_times": ["search for the step's paths with the learned potential PET-MAD and D3(BJ) (76 atoms): 1,139 s on 16 vCPUs (Intel Xeon).", "starts for a second search with the learned potential PET-MAD and D3(BJ) (76 atoms): 257 s on 8 vCPUs (AMD EPYC).", "searches for saddles and their ends with a learned potential, and not DFT (76 atoms): 64 s on one shared H100.", "r²SCAN+rVV10 relaxation in VASP, with the learned potential PET-MAD choosing the steps, 4 runs (72 to 78 atoms): 505 to 4,019 s each on 32 vCPUs (AMD EPYC, Intel Xeon).", "r²SCAN+rVV10 single point in VASP, after a rough start in RPBE, 5 runs (72 to 76 atoms): 1,391 to 5,440 s each on 32 vCPUs (AMD EPYC, Intel Xeon).", "r²SCAN+rVV10 relaxation of a molecule in VASP, with the learned potential PET-MAD choosing the steps (4 atoms): 225 s on 8 vCPUs (Intel Xeon).", "r²SCAN+rVV10 single point of a molecule in VASP, after a rough start in RPBE (4 atoms): 160 s on 8 vCPUs (AMD EPYC).", "r²SCAN+rVV10 search for saddles and their ends in VASP, with the learned potential PET-MAD choosing the steps (76 atoms): 5,887 s on 32 vCPUs (Intel Xeon).", "search for the lowest product with the learned potential PET-MAD and D3(BJ) (76 atoms): 140 s on 16 vCPUs (Intel Xeon).", "first guesses at the step's saddles with the learned potential PET-MAD and D3(BJ) (76 atoms): 206 s on 16 vCPUs (Intel Xeon).", "relaxations with a learned potential, and not DFT (76 atoms): 31 s on one shared H100.", "rev-vdW-DF2 single point of a molecule in VASP, after a rough start in RPBE (4 atoms): 90 s on 8 vCPUs (AMD EPYC).", "RPBE single point of a molecule in VASP, after a rough start in RPBE (4 atoms): 54 s on 8 vCPUs (AMD EPYC).", "HSE06-D3(BJ) single point of a molecule in VASP, after a rough start in RPBE (4 atoms): 32 s on 8 vCPUs (AMD EPYC).", "rev-vdW-DF2 single point in VASP, after a rough start in RPBE, 2 runs (72 to 76 atoms): 792 to 912 s each on 16 vCPUs (AMD EPYC).", "RPBE single point in VASP, after a rough start in RPBE, 2 runs (72 to 76 atoms): 428 to 622 s each on 16 vCPUs (AMD EPYC, Intel Xeon).", "HSE06-D3(BJ) single point in VASP, after a rough start in RPBE, 2 runs (72 to 76 atoms): 1,339 to 4,186 s each on 32 vCPUs (Intel Xeon).", "r²SCAN+rVV10 force constants by finite differences in VASP, 2 runs (72 to 76 atoms): 2,755 to 5,492 s each on 32 vCPUs (Intel Xeon).", "r²SCAN+rVV10 force constants by finite differences in VASP (4 atoms): 661 s on 8 vCPUs (AMD EPYC)."]}